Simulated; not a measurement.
{"formula": "Ca3Au2In4", "space_group": "C2/m", "property": "relaxed structure and formation energy", "method": {"name": "r²SCAN", "program": "dft", "known_error": "On alloys and other crystals with few anions or none in our tests, it missed measured formation enthalpies by 0.05 eV per atom and volumes by 1.5% on average. Its competing phases and elements may have used any of our builds. Put on one zero, their energies agreed within 0.13 meV per atom in nine of ten, but about one magnetic run in fifty ended in another state."}, "notes": ["A learned potential took the relaxation's first steps, and DFT finished it. No distortion of lower symmetry was looked for, except any that an order of spins or orbitals brings, so the crystal may be unstable against one.", "The values with spin–orbit coupling rest on a further run, with no atom moved. All the others leave it out.", "The hull is built from a list of measured and predicted phases of these elements, in the same method. Most of those were relaxed by a learned potential and then loosely by DFT, which in a few left the potential's cell as it was.", "In our tests the cohesive energies of 22 transition metals missed by 0.4 eV per atom on average, and a compound carries its elements' errors in proportion.", "The states at the Fermi level are averaged over about 0.1 eV.", "A label such as Ca1 counts that element's sites, in the structure's order.", "The formation energy is relative to fcc Ca, fcc Au and tetragonal In.", "Our list of phases has no other structure of this formula, so none was compared."], "values": {"formation_energy_eV_per_atom": -0.682, "energy_above_hull_meV_per_atom": 26, "cohesive_energy_eV_per_atom": 3.2, "band_gap_eV": 0.0, "states_at_fermi_level_per_eV_per_atom": 0.41, "unenhanced_sommerfeld_coefficient_mJ_per_K2_per_mol_of_atoms": 0.96, "density_g_per_cm3": 7.11, "volume_Å3_per_atom": 25.27, "magnetic_order": "none", "formation_energy_with_spin_orbit_eV_per_atom": -0.691, "band_gap_with_spin_orbit_eV": 0.0, "states_at_fermi_level_with_spin_orbit_per_eV_per_atom": 0.41, "dimensions_of_bonding": 3, "is_polar": false, "nearest_neighbours_Å": {"Au–In": 2.78, "Ca–Au": 3.16, "Ca–In": 3.21}, "neighbours": {"Ca1": "8 In (2 at 3.21, 2 at 3.34 and 4 at 3.46 Å), 4 Au at 3.28 Å and 2 Ca at 3.77 Å", "Ca2": "4 Au (1 at 3.16, 2 at 3.26 and 1 at 3.67 Å), 7 In at 3.32 to 3.46 Å and 2 Ca at 3.77 and 3.91 Å", "Au": "3 In (2 at 2.78 and 1 at 2.79 Å) and 6 Ca at 3.16 to 3.67 Å", "In1": "2 Au at 2.78 Å, 2 In at 2.88 and 3.11 Å and 6 Ca at 3.21 to 3.46 Å", "In2": "1 Au at 2.79 Å, 3 In (2 at 2.89 and 1 at 3.11 Å) and 5 Ca (3 at 3.34 and 2 at 3.46 Å)"}, "lowest_mixture_of_other_formulas": [{"formula": "CaAuIn", "space_group": "Pnma", "share_of_atoms": 0.667, "formation_energy_eV_per_atom": -0.765, "structure_is_from": "the Materials Project"}, {"formula": "CaIn2", "space_group": "P6_3/mmc", "share_of_atoms": 0.333, "formation_energy_eV_per_atom": -0.594, "structure_is_from": "the Materials Project"}], "energy_above_that_mixture_meV_per_atom": 26}, "structure": {"cell": {"a": 11.365, "b": 4.734, "c": 9.279, "beta": 114.33}, "sites": [["Ca", "2a", 0, 0, 0], ["Ca", "4i", 0.3157, 0, 0.3618], ["Au", "4i", 0.4009, 0, 0.7321], ["In", "4i", 0.0177, 0, 0.3548], ["In", "4i", 0.2587, 0, 0.9158]], "relaxed_in": "r²SCAN", "before_relaxation": {"source": "a calculated one from the Alexandria database", "space_group": "C2/m", "cell": {"a": 11.396, "b": 4.814, "c": 9.32, "beta": 115.54}, "sites": [["Ca", "2a", 0, 0, 0], ["Ca", "4i", 0.3163, 0, 0.3608], ["Au", "4i", 0.4047, 0, 0.7347], ["In", "4i", 0.019, 0, 0.3562], ["In", "4i", 0.2649, 0, 0.921]]}}, "notes_on_the_results": {"notes": ["The relaxed crystal is itself among the listed phases, one from Alexandria.", "No moments survive from a start with parallel spins."]}, "run_times": {"relaxation_and_ground_state": ["The learned potential PET-MAD, first guess at the structure, which DFT may not use (9 atoms): 9 s on 4 vCPUs (AMD EPYC).", "r²SCAN single point, 2 runs (9 atoms): 10 s (144 k-points, light settings) and 16 s (50 k-points, spin-polarised) on 4 vCPUs (AMD EPYC).", "r²SCAN single point, 2 runs (9 atoms): 7 s (144 k-points, spin-polarised, light settings) and 14 s (432 k-points) on 16 vCPUs (AMD EPYC).", "r²SCAN relaxation, 2 runs (9 atoms, 5 steps): 11 s (192 k-points) and 25 s (432 k-points) on 16 vCPUs (AMD EPYC).", "r²SCAN single point with band energies (9 atoms, 240 k-points, bands at 298 k-points): 16 s on 16 vCPUs (AMD EPYC).", "r²SCAN single point with density of states (9 atoms, 100 k-points, 800-point k-mesh for the density of states): 18 s on 16 vCPUs (AMD EPYC).", "r²SCAN+SOC single point with density of states (9 atoms, 100 k-points, 800-point k-mesh for the density of states): 58 s on 16 vCPUs (AMD EPYC).", "Together these used 42 vCPU-minutes."]}}